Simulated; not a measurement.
{"formula": "LaAu2Al4Si", "space_group": "P4/nmm", "property": "electric field gradients and quadrupole couplings", "method": {"name": "r²SCAN", "program": "dft", "known_error": "These runs use's own PAW data, which differ from the ground state's."}, "notes": ["The gradients are for atoms at rest. Vzz is the tensor's principal value of largest size. A coupling is the size of eQVzz/h, for the isotope's tabulated quadrupole moment Q (Stone, IAEA, INDC(NDS)-0833, 2021). A site's number counts its element's sites in the structure's order.", "Spin–orbit coupling is left out, which can move the gradients at and beside Au. In our tests it moved some heavy elements' by next to nothing, and Bi's in Bi₂Se₃ by over half."], "caution": "Some of these results are doubtful; see the notes after them.", "structure": {"origin_choice": 2, "cell": {"a": 6.103, "c": 8.241}, "sites": [["La", "2a", 0.75, 0.25, 0], ["Au", "2b", 0.75, 0.25, 0.5], ["Au", "2c", 0.25, 0.25, 0.1523], ["Al", "8j", -0.0006, -0.0006, 0.6763], ["Si", "2c", 0.25, 0.25, 0.8516]], "relaxed_in": "r²SCAN", "starting_structure": "a calculated one from the Open Quantum Materials Database"}, "values": {"sites": {"La": {"Vzz_1e21_V_per_m2": 11.1, "asymmetry": 0.0, "isotope": "139La", "quadrupole_coupling_size_MHz": 55.1, "highest_NQR_line_MHz": 11.8}, "Au1": {"Vzz_1e21_V_per_m2": 8.77, "asymmetry": 0.0, "Vzz_axis": "along c", "isotope": "197Au", "quadrupole_coupling_size_MHz": 116, "highest_NQR_line_MHz": 58.0}, "Au2": {"Vzz_1e21_V_per_m2": -1.52, "asymmetry": 0.0, "Vzz_axis": "along c (towards a neighbouring Si)", "isotope": "197Au", "quadrupole_coupling_size_MHz": 20.1, "highest_NQR_line_MHz": 10.1}, "Al": {"Vzz_1e21_V_per_m2": 1.52, "asymmetry": 0.55, "isotope": "27Al", "quadrupole_coupling_size_MHz": 5.38, "highest_NQR_line_MHz": 1.53}, "Si": {"Vzz_1e21_V_per_m2": -0.76, "asymmetry": 0.0}}}, "ground_state": {"method": "r²SCAN", "program": "dft", "energy_above_hull_meV_per_atom": 0, "magnetic_order": "none"}, "notes_on_the_results": {"notes": ["At Au2, a coarser mesh of k-points changes the gradient by 15%.", "By Löwdin's projections in the DFT code, Au1's d orbitals hold 9.49 electrons, and dxy + dx²−y² − (dxz + dyz)/2 − dz² is −0.02, with z along the axis of Vzz; Au2's d orbitals hold 9.51 electrons, and dxy + dx²−y² − (dxz + dyz)/2 − dz² is +0.01, with z along the axis of Vzz. These counts move charge from anions to cations, so they compare only between sites with like neighbours, and to about 0.03 electron. A positive imbalance makes Vzz more positive, but uneven p orbitals, which aren't counted, often outweigh it.", "The gradient at Au1 and Au2 is less sure than the known error says. Those of linear gold(I) were 11 to 38% too small, and those of square-planar gold(III) up to 1.9 mm/s off, most of all where the measured one is near zero.", "At La, Al and Si, a coarser mesh of k-points may change the gradient by up to a quarter, or by 0.04 × 10²¹ V/m² where it is small."]}, "run_times": {"this_property": ["r²SCAN single point with electric field gradients (16 atoms, 640 k-points): 1.9 min on 4 vCPUs (Intel Xeon).", "r²SCAN single point with electric field gradients on a coarser k-mesh as a check (16 atoms, 294 k-points): 62 s on 4 vCPUs (Intel Xeon).", "r²SCAN single point (16 atoms, 294 k-points): 34 s on 4 vCPUs (AMD EPYC).", "Together these used 14 vCPU-minutes."]}}